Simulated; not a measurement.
{"material": "amorphous Si₄₁Ca₂₅B₁₉Al₁₅ oxynitride with 10% N", "nominal_atomic_percent": {"Al": 5.99, "B": 7.59, "Ca": 9.98, "N": 6.01, "O": 54.07, "Si": 16.37}, "how_its_cells_were_made": "The learned potential PET-MAD-S 1.6 cooled 6 melts of about 100 atoms (starting temperature 4000 to 4400 K) at 110 to 120 K/ps, with its pressure corrected to DFT's, to 45% of their starting temperature, and then to 300 K in a few ps. VASP, in r²SCAN+rVV10 without spin, then relaxed each glass's atoms and volume at 0 K. Springs kept the hot anions from pairing. So fast a quench leaves more disorder than a real glass has, and the composition may really crystallise or unmix.", "cell": "Number 1 of 6. One cell's values scatter about the glass's.", "atoms_in_the_cell": {"Al": 6, "B": 8, "Ca": 10, "N": 6, "O": 54, "Si": 16}, "structure": {"method": "A learned potential's quench, last relaxed in r²SCAN+rVV10 by our DFT code.", "cubic_cell_side_angstrom": 10.898, "positions_angstrom": {"Al": [[6.84, 8.46, 5.46], [2.24, 5.4, 5.43], [0.0, 3.42, 10.64], [9.32, 10.83, 9.16], [8.98, 6.89, 2.03], [8.8, 2.65, 8.2]], "B": [[10.43, 10.05, 5.04], [4.02, 4.82, 1.05], [3.07, 2.91, 6.73], [8.16, 4.06, 5.95], [8.17, 3.22, 4.18], [3.33, 9.44, 8.13], [10.55, 0.33, 3.54], [6.73, 5.63, 5.12]], "Ca": [[7.31, 3.99, 0.78], [0.12, 8.68, 10.71], [7.79, 0.45, 5.96], [6.43, 8.81, 8.48], [4.83, 7.96, 0.53], [3.66, 8.52, 3.92], [0.42, 4.19, 7.54], [2.52, 2.98, 3.31], [3.04, 2.73, 10.1], [6.26, 5.04, 8.43]], "N": [[10.59, 1.15, 2.35], [3.99, 9.33, 9.4], [2.8, 8.26, 7.41], [8.75, 4.47, 4.58], [9.36, 10.64, 4.11], [4.87, 1.14, 9.14]], "O": [[0.61, 10.8, 4.46], [8.32, 2.63, 2.95], [9.05, 0.98, 7.82], [1.29, 10.34, 1.09], [10.89, 7.3, 7.48], [8.06, 8.89, 6.73], [10.13, 3.1, 9.18], [2.72, 3.66, 5.59], [1.23, 6.69, 1.18], [5.29, 5.05, 1.57], [2.03, 5.74, 7.29], [1.58, 7.13, 9.58], [7.01, 4.87, 6.27], [5.64, 10.29, 0.31], [9.72, 3.5, 1.02], [7.23, 6.87, 4.97], [1.03, 2.07, 0.23], [7.09, 2.74, 8.54], [2.07, 5.41, 3.5], [10.41, 9.26, 6.09], [5.96, 0.01, 7.01], [3.51, 5.87, 0.19], [6.9, 1.68, 0.08], [9.36, 7.12, 0.3], [10.18, 0.18, 10.66], [5.31, 3.62, 10.12], [7.57, 5.88, 2.16], [3.38, 0.6, 0.28], [2.38, 2.96, 7.88], [10.88, 3.53, 3.39], [3.59, 6.57, 5.42], [5.31, 7.39, 2.72], [0.38, 5.21, 5.42], [3.32, 10.64, 7.42], [5.14, 8.53, 5.93], [2.82, 0.87, 2.84], [5.96, 5.09, 4.11], [9.08, 3.81, 6.95], [3.29, 3.76, 1.3], [1.48, 8.01, 3.5], [7.95, 5.22, 9.96], [6.78, 7.54, 10.37], [4.21, 2.09, 6.59], [8.62, 7.39, 8.55], [7.77, 10.7, 1.8], [5.14, 6.79, 7.79], [10.41, 6.11, 3.01], [7.8, 10.37, 9.9], [10.13, 9.4, 8.66], [1.23, 4.64, 10.29], [7.6, 2.67, 5.28], [8.84, 8.46, 2.64], [6.96, 9.68, 4.19], [3.57, 9.33, 1.83]], "Si": [[1.58, 7.18, 7.86], [2.84, 10.72, 1.67], [9.88, 2.68, 2.4], [8.18, 9.83, 3.14], [6.03, 2.27, 9.65], [1.21, 6.62, 2.85], [8.19, 6.82, 10.03], [7.12, 0.05, 0.35], [0.34, 0.74, 0.82], [6.03, 5.99, 2.73], [4.17, 7.42, 6.68], [4.62, 0.75, 7.43], [10.32, 4.88, 4.2], [9.6, 8.41, 7.45], [4.41, 10.74, 10.18], [1.9, 6.02, 10.75]]}}, "density": {"method": "The volume that VASP's r²SCAN+rVV10 gave after the learned potential's quench.", "known_error": "It was 4% from the measured density (root mean square) in 45 oxide glasses and dense films.", "g_per_cm3": 2.63}, "thermal_conductivity": {"method": "Calculated by the harmonic theory of Allen and Feldman, in r²SCAN+rVV10 without spin, by our plane-wave PAW DFT code. That relaxed the cell's atoms again at its volume, to 0.003 eV/Å, and found its force constants by perturbation theory, at 500 eV and Γ. They were interpolated to 4×4×4 wavevectors, with the long-ranged forces of the Born charges. A mode's diffusivity sums its couplings to the others by the heat flux, and we gave that sum's delta function a Gaussian's standard deviation of 1.5 meV, which is four spacings of the lower half of the modes. The modes have Bose–Einstein statistics, and the structure is frozen at every temperature. Anharmonicity, the long free paths of sound waves, any electrons' heat and a film's interfaces are left out.", "known_error": "It usually reads low, and it failed its check on films. For about 55 bulk oxide glasses at room temperature, it gave a median 0.8 of the measured value, and 0.65 to 1.1 for eight in ten. About a quarter of those were measured as diffusivities, which we multiplied by our own heat capacities. For 19 oxide and nitride films the median was 0.8 too, but that range was 0.5 to 1.6, and it predicted the changes between one laboratory's films no better than assuming none. In–Zn and In–Ga–Zn oxides read 0.45 to 0.75, and no oxide of Hf or Zr could be checked. Other temperatures are nearly unchecked, and the cold values can be much lower still, as Si₃N₄'s was at 100 K.", "at_300_k_w_per_m_k": 0.882, "along_x_y_and_z_at_300_k_w_per_m_k": [0.767, 0.851, 1.03], "by_temperature_w_per_m_k": {"100 K": 0.441, "150 K": 0.616, "200 K": 0.736, "250 K": 0.82, "300 K": 0.882, "400 K": 0.963, "500 K": 1.01, "600 K": 1.04}}, "dielectric_response": {"method": "Perturbation theory in r²SCAN+rVV10 by our DFT code, on a shifted 2×2×2 mesh, with the ions' part from the harmonic modes at Γ. One soft mode can dominate that part in a cell.", "known_error": "These weren't themselves checked against measurements. In 356 oxide cells both constants were a median 2% above those of a method in VASP, whose static constant erred by about 25% against measured oxides. That one was 1.6 to 1.8 times too high for five of nine films with much La or Zr, and only 0.4 to 0.6 of the four highest measured constants, those of Nb₂O₅, SrTa₂O₆, LaLuO₃ and a bismuth borate.", "electronic_dielectric_constant": 2.62, "static_dielectric_constant": 6.47, "mean_born_charges_e": {"Al": 2.71, "B": 2.05, "Ca": 2.37, "N": -1.99, "O": -1.74, "Si": 3.11}}, "run_times": ["r²SCAN+rVV10 relaxation, perturbation theory with a field and Allen–Feldman sums in our DFT code (100 atoms): 420 s on 16 vCPUs (AMD EPYC)."]}